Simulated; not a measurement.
{"formula": "Na6O(PO4)I", "space_group": "F-43m", "property": "spin–orbit splittings at the band edges", "method": {"name": "r²SCAN with spin–orbit coupling", "program": "dft", "known_error": "In our tests on 11 semiconductors with no atom heavier than tellurium, r²SCAN's split-off energies were typically 5% under the measured ones (in Carrier and Wei, arXiv:cond-mat/0403409), while its gaps are usually too narrow, and its spin splittings have had only one test against measurement (Sakano et al., arXiv:1205.3005)."}, "notes": ["The bands, and so the gap, were made self-consistent with spin–orbit coupling, with no atom moved.", "The remaining notes are on the crystal's structure and ground state.", "The gap in r²SCAN is typically 20 to 30% too narrow, by our tests."], "values": {"r²SCAN_gap_without_the_coupling_eV": 3.13, "r²SCAN_gap_with_the_coupling_eV": 3.12, "valence_top_at": "W", "conduction_bottom_at": "Γ", "valence_spin_splitting_meV": 21, "conduction_spin_splitting_meV": 0, "conduction_spin_splitting_coefficient_α_eV_Å": "under 0.05"}, "structure": {"cell": {"a": 9.464}, "sites": [["Na", "24f", 0.2353, 0, 0], ["P", "4c", 0.25, 0.25, 0.25], ["O", "4a", 0, 0, 0], ["O", "16e", 0.3449, 0.3449, 0.3449], ["I", "4d", 0.75, 0.75, 0.75]], "relaxed_in": "r²SCAN", "starting_structure": "a calculated one, made by putting other elements into a structure from the Materials Project or the Crystallography Open Database and relaxing it with the learned potential PET-OMat"}, "ground_state": {"method": "r²SCAN", "program": "dft", "energy_above_hull_meV_per_atom": 9, "magnetic_order": "none"}, "notes_on_the_results": {"notes": ["Without the coupling, the valence edge at W has three levels within 80 meV. With it, the second pair of levels there lies 50 meV lower than the first, and the third 85 meV lower. The closest fit to one threefold level has a split-off energy of 19 meV. That doesn't count as a value, since unrelated levels can fit so small an energy by chance.", "Without the coupling, the conduction edge isn't a threefold level that lies clear of the other bands, so it gets no split-off energy.", "Spins at the valence edge: the band's two branches lie 21 meV apart. The edge is a valley away from the k-points at which time reversal makes them meet, so it has no linear coefficient.", "Spins at the conduction edge: the band's two branches lie within 1 meV of each other. Near Γ they have no splitting that is linear in k, or one with a coefficient under 0.05 eV Å."]}, "run_times": {"this_property": ["r²SCAN+SOC single point with band energies (13 atoms, 4×4×4 k-mesh, with a search for the band edges over many further k-points): 36 s on 16 vCPUs (Intel Xeon)."]}}